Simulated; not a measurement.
{"series": "Ions by the loss of F from SnF4L (L neutral), in the gas", "what_changes": "the ligand L", "about": "These values are gathered from the members' own records, and the series may have further members that aren't given here. A pair of members is compared in the methods that have both. The methods disagree on it if two put it in opposite orders, each by more than any stated margin, and it's otherwise too close to tell if one is within that margin. Signs are counted likewise. A percentage is null where the mean size is within the margin. Agreement between methods doesn't show that they're right.", "quantities": [{"quantity": "the threshold at 0 K of dissociative attachment, with the electron on what is lost, in eV", "methods_and_checks": ["A threshold is the least energy that an electron has to bring for the parts at rest, with no barrier or resonance calculated, and a negative one means that the step gives out energy. Single points in PySCF, in a triple-zeta basis with diffuse functions (quadruple zeta for CCSD(T)), on ωB97X-D3(BJ) structures, with a shared spin–orbit shift and, unless the value is vertical, zero-point energy. A member may never have been made. Each ion has the lowest form that any start reached. Other isomers weren't searched for, and may lie lower. Thresholds of attachment aren't checked against measurements."], "members": [{"member": "e⁻ + SnF4(C2H4) → SnF3(C2H4) + F⁻ (L = C2H4, ethylene)", "ωB97M-V": 1.27, "PBE0-D3(BJ)": 1.05, "r²SCAN-D4": 1.13, "B2GP-PLYP-D3(BJ)": 1.14, "CCSD(T)": 1.31}, {"member": "e⁻ + SnF4(CO) → SnF3(CO) + F⁻ (L = CO, carbonyl)", "ωB97M-V": 1.3, "PBE0-D3(BJ)": 1.28, "r²SCAN-D4": 1.33, "B2GP-PLYP-D3(BJ)": 1.28, "CCSD(T)": 1.47}, {"member": "e⁻ + SnF4(PH3) → SnF3(PH3) + F⁻ (L = PH3, phosphine)", "ωB97M-V": 1.34, "PBE0-D3(BJ)": 1.31, "r²SCAN-D4": 1.35, "B2GP-PLYP-D3(BJ)": 1.33, "CCSD(T)": 1.49}, {"member": "e⁻ + SnF4(PMe3) → SnF3(PMe3) + F⁻ (L = PMe3, trimethylphosphine)", "ωB97M-V": 1.54, "PBE0-D3(BJ)": 1.51, "r²SCAN-D4": 1.58, "B2GP-PLYP-D3(BJ)": 1.52}, {"member": "e⁻ + SnF4(AsH3) → SnF3(AsH3) + F⁻ (L = AsH3, arsine)", "ωB97M-V": 1.28, "PBE0-D3(BJ)": 1.25, "r²SCAN-D4": 1.29, "B2GP-PLYP-D3(BJ)": 1.27, "CCSD(T)": 1.43}, {"member": "e⁻ + SnF4(NH3) → SnF3(NH3) + F⁻ (L = NH3, ammine)", "ωB97M-V": 1.42, "PBE0-D3(BJ)": 1.39, "r²SCAN-D4": 1.45, "B2GP-PLYP-D3(BJ)": 1.39, "CCSD(T)": 1.59}, {"member": "e⁻ + SnF4(NHMe2) → SnF3(NHMe2) + F⁻ (L = NHMe2, dimethylamine)", "ωB97M-V": 1.44, "PBE0-D3(BJ)": 1.41, "r²SCAN-D4": 1.48, "B2GP-PLYP-D3(BJ)": 1.42}, {"member": "e⁻ + SnF4(NMe3) → SnF3(NMe3) + F⁻ (L = NMe3, trimethylamine)", "ωB97M-V": 1.45, "PBE0-D3(BJ)": 1.42, "r²SCAN-D4": 1.49, "B2GP-PLYP-D3(BJ)": 1.43}, {"member": "e⁻ + SnF4(py) → SnF3(py) + F⁻ (L = py, pyridine)", "ωB97M-V": 1.45, "PBE0-D3(BJ)": 1.42, "r²SCAN-D4": 1.49, "B2GP-PLYP-D3(BJ)": 1.43}, {"member": "e⁻ + SnF4(NCMe) → SnF3(NCMe) + F⁻ (L = NCMe, acetonitrile)", "ωB97M-V": 1.42, "PBE0-D3(BJ)": 1.39, "r²SCAN-D4": 1.43, "B2GP-PLYP-D3(BJ)": 1.41}, {"member": "e⁻ + SnF4(OH2) → SnF3(OH2) + F⁻ (L = OH2, aqua)", "ωB97M-V": 1.35, "PBE0-D3(BJ)": 1.32, "r²SCAN-D4": 1.37, "B2GP-PLYP-D3(BJ)": 1.33, "CCSD(T)": 1.53}, {"member": "e⁻ + SnF4(OMe2) → SnF3(OMe2) + F⁻ (L = OMe2, dimethyl ether)", "ωB97M-V": 1.4, "PBE0-D3(BJ)": 1.36, "r²SCAN-D4": 1.43, "B2GP-PLYP-D3(BJ)": 1.38}, {"member": "e⁻ + SnF4(thf) → SnF3(thf) + F⁻ (L = thf, tetrahydrofuran)", "ωB97M-V": 1.45, "PBE0-D3(BJ)": 1.41, "r²SCAN-D4": 1.48, "B2GP-PLYP-D3(BJ)": 1.43}, {"member": "e⁻ + SnF4(SMe2) → SnF3(SMe2) + F⁻ (L = SMe2, dimethyl sulfide)", "ωB97M-V": 1.34, "PBE0-D3(BJ)": 1.28, "r²SCAN-D4": 1.33, "B2GP-PLYP-D3(BJ)": 1.29}], "agreement": {"margin": 0.05, "all methods": {"on_each_member's_sign": {"agree": 14, "disagree": 0}, "on_each_pair's_order": {"agree": 58, "disagree": 0, "too_close_to_tell": 33}}, "PBE0-D3(BJ) against ωB97M-V": {"on_each_member's_sign": {"agree": 14, "disagree": 0}, "on_each_pair's_order": {"agree": 58, "disagree": 0, "too_close_to_tell": 33}, "mean_difference": -0.0464, "mean_absolute_difference_as_percent_of_the_mean_size": 3.3, "mean_absolute_difference_in_changes_between_members_as_percent_of_their_mean_size": 37.5}, "r²SCAN-D4 against ωB97M-V": {"on_each_member's_sign": {"agree": 14, "disagree": 0}, "on_each_pair's_order": {"agree": 59, "disagree": 0, "too_close_to_tell": 32}, "mean_difference": 0.0129, "mean_absolute_difference_as_percent_of_the_mean_size": 2.5, "mean_absolute_difference_in_changes_between_members_as_percent_of_their_mean_size": 42.5}, "B2GP-PLYP-D3(BJ) against ωB97M-V": {"on_each_member's_sign": {"agree": 14, "disagree": 0}, "on_each_pair's_order": {"agree": 58, "disagree": 0, "too_close_to_tell": 33}, "mean_difference": -0.0286, "mean_absolute_difference_as_percent_of_the_mean_size": 2.1, "mean_absolute_difference_in_changes_between_members_as_percent_of_their_mean_size": 26.5}, "CCSD(T) against ωB97M-V": {"on_each_member's_sign": {"agree": 6, "disagree": 0}, "on_each_pair's_order": {"agree": 9, "disagree": 0, "too_close_to_tell": 6}, "mean_difference": 0.143, "mean_absolute_difference_as_percent_of_the_mean_size": 10.8, "mean_absolute_difference_in_changes_between_members_as_percent_of_their_mean_size": 78.0}}}, {"quantity": "the threshold at 0 K of dissociative ionisation, in eV", "methods_and_checks": ["A threshold is the least energy that an electron has to bring for the parts at rest, with no barrier or resonance calculated, and a negative one means that the step gives out energy. Single points in PySCF, in a triple-zeta basis with diffuse functions (quadruple zeta for CCSD(T)), on ωB97X-D3(BJ) structures, with a shared spin–orbit shift and, unless the value is vertical, zero-point energy. A member may never have been made. Each ion has the lowest form that any start reached. Other isomers weren't searched for, and may lie lower. The check that follows covers only the members that are marked as within it. On 16 measured thresholds of dissociative ionisation (of halomethanes, three hydrides and three carbonyls), ωB97M-V is off by a mean of 0.25 eV (2.1%), which passes the limit of 3% that was set beforehand, as do its trends."], "members": [{"member": "e⁻ + SnF4(C2H4) → SnF3(C2H4)⁺ + F + 2 e⁻ (L = C2H4, ethylene)", "ωB97M-V": 12.65, "PBE0-D3(BJ)": 12.5, "r²SCAN-D4": 12.69, "B2GP-PLYP-D3(BJ)": 12.62, "CCSD(T)": 12.75}, {"member": "e⁻ + SnF4(CO) → SnF3(CO)⁺ + F + 2 e⁻ (L = CO, carbonyl)", "ωB97M-V": 13.5, "PBE0-D3(BJ)": 13.32, "r²SCAN-D4": 13.46, "B2GP-PLYP-D3(BJ)": 13.42, "CCSD(T)": 13.53}, {"member": "e⁻ + SnF4(PH3) → SnF3(PH3)⁺ + F + 2 e⁻ (L = PH3, phosphine)", "ωB97M-V": 12.37, "PBE0-D3(BJ)": 12.2, "r²SCAN-D4": 12.41, "B2GP-PLYP-D3(BJ)": 12.29, "CCSD(T)": 12.41}, {"member": "e⁻ + SnF4(PMe3) → SnF3(PMe3)⁺ (as loosely held pieces) + F + 2 e⁻ (L = PMe3, trimethylphosphine)", "note": "SnF3(PMe3)⁺ has 1 stretched or broken Sn–F bond (3.62 Å), 1 stretched or broken Sn–P bond (4.42 Å) and 1 new F–P contact at a bonding distance (1.55 Å). Without the long bonds, its pieces are SnF2 (Hirshfeld charge +0.10) and C3H9FP (Hirshfeld charge +0.90). So this value isn't comparable with an intact ion's.", "ωB97M-V": 9.74, "PBE0-D3(BJ)": 9.75, "r²SCAN-D4": 9.96, "B2GP-PLYP-D3(BJ)": 9.74}, {"member": "e⁻ + SnF4(AsH3) → SnF3(AsH3)⁺ + F + 2 e⁻ (L = AsH3, arsine)", "ωB97M-V": 12.37, "PBE0-D3(BJ)": 12.2, "r²SCAN-D4": 12.41, "B2GP-PLYP-D3(BJ)": 12.29, "CCSD(T)": 12.39}, {"member": "e⁻ + SnF4(NH3) → SnF3(NH3)⁺ + F + 2 e⁻ (L = NH3, ammine)", "ωB97M-V": 12.54, "PBE0-D3(BJ)": 12.39, "r²SCAN-D4": 12.59, "B2GP-PLYP-D3(BJ)": 12.51, "CCSD(T)": 12.6}, {"member": "e⁻ + SnF4(NHMe2) → SnF3(NHMe2)⁺ + F + 2 e⁻ (L = NHMe2, dimethylamine)", "ωB97M-V": 12.16, "PBE0-D3(BJ)": 12.0, "r²SCAN-D4": 12.21, "B2GP-PLYP-D3(BJ)": 12.1}, {"member": "e⁻ + SnF4(NMe3) → SnF3(NMe3)⁺ + F + 2 e⁻ (L = NMe3, trimethylamine)", "ωB97M-V": 12.0, "PBE0-D3(BJ)": 11.83, "r²SCAN-D4": 12.05, "B2GP-PLYP-D3(BJ)": 11.93}, {"member": "e⁻ + SnF4(py) → SnF3(py)⁺ + F + 2 e⁻ (L = py, pyridine)", "ωB97M-V": 11.81, "PBE0-D3(BJ)": 11.65, "r²SCAN-D4": 11.87, "B2GP-PLYP-D3(BJ)": 11.76}, {"member": "e⁻ + SnF4(NCMe) → SnF3(NCMe)⁺ + F + 2 e⁻ (L = NCMe, acetonitrile)", "ωB97M-V": 12.13, "PBE0-D3(BJ)": 11.97, "r²SCAN-D4": 12.15, "B2GP-PLYP-D3(BJ)": 12.11}, {"member": "e⁻ + SnF4(OH2) → SnF3(OH2)⁺ + F + 2 e⁻ (L = OH2, aqua)", "ωB97M-V": 12.97, "PBE0-D3(BJ)": 12.84, "r²SCAN-D4": 13.02, "B2GP-PLYP-D3(BJ)": 12.95, "CCSD(T)": 13.04}, {"member": "e⁻ + SnF4(OMe2) → SnF3(OMe2)⁺ + F + 2 e⁻ (L = OMe2, dimethyl ether)", "ωB97M-V": 12.46, "PBE0-D3(BJ)": 12.32, "r²SCAN-D4": 12.52, "B2GP-PLYP-D3(BJ)": 12.41}, {"member": "e⁻ + SnF4(thf) → SnF3(thf)⁺ + F + 2 e⁻ (L = thf, tetrahydrofuran)", "ωB97M-V": 12.19, "PBE0-D3(BJ)": 12.03, "r²SCAN-D4": 12.23, "B2GP-PLYP-D3(BJ)": 12.12}, {"member": "e⁻ + SnF4(SMe2) → SnF3(SMe2)⁺ + F + 2 e⁻ (L = SMe2, dimethyl sulfide)", "ωB97M-V": 12.09, "PBE0-D3(BJ)": 11.91, "r²SCAN-D4": 12.12, "B2GP-PLYP-D3(BJ)": 12.03}], "agreement": {"margin": 0.05, "all methods": {"on_each_member's_sign": {"agree": 14, "disagree": 0}, "on_each_pair's_order": {"agree": 86, "disagree": 0, "too_close_to_tell": 5}}, "PBE0-D3(BJ) against ωB97M-V": {"on_each_member's_sign": {"agree": 14, "disagree": 0}, "on_each_pair's_order": {"agree": 87, "disagree": 0, "too_close_to_tell": 4}, "mean_difference": -0.148, "mean_absolute_difference_as_percent_of_the_mean_size": 1.2, "mean_absolute_difference_in_changes_between_members_as_percent_of_their_mean_size": 4.8}, "r²SCAN-D4 against ωB97M-V": {"on_each_member's_sign": {"agree": 14, "disagree": 0}, "on_each_pair's_order": {"agree": 87, "disagree": 0, "too_close_to_tell": 4}, "mean_difference": 0.0507, "mean_absolute_difference_as_percent_of_the_mean_size": 0.5, "mean_absolute_difference_in_changes_between_members_as_percent_of_their_mean_size": 5.8}, "B2GP-PLYP-D3(BJ) against ωB97M-V": {"on_each_member's_sign": {"agree": 14, "disagree": 0}, "on_each_pair's_order": {"agree": 86, "disagree": 0, "too_close_to_tell": 5}, "mean_difference": -0.05, "mean_absolute_difference_as_percent_of_the_mean_size": 0.4, "mean_absolute_difference_in_changes_between_members_as_percent_of_their_mean_size": 3.8}, "CCSD(T) against ωB97M-V": {"on_each_member's_sign": {"agree": 6, "disagree": 0}, "on_each_pair's_order": {"agree": 14, "disagree": 0, "too_close_to_tell": 1}, "mean_difference": 0.0533, "mean_absolute_difference_as_percent_of_the_mean_size": 0.4, "mean_absolute_difference_in_changes_between_members_as_percent_of_their_mean_size": 7.1}}}, {"quantity": "the threshold at 0 K of dissociative attachment, with the electron on what remains, in eV", "methods_and_checks": ["A threshold is the least energy that an electron has to bring for the parts at rest, with no barrier or resonance calculated, and a negative one means that the step gives out energy. Single points in PySCF, in a triple-zeta basis with diffuse functions (quadruple zeta for CCSD(T)), on ωB97X-D3(BJ) structures, with a shared spin–orbit shift and, unless the value is vertical, zero-point energy. A member may never have been made. Each ion has the lowest form that any start reached. Other isomers weren't searched for, and may lie lower. Thresholds of attachment aren't checked against measurements."], "members": [{"member": "e⁻ + SnF4(C2H4) → SnF3(C2H4)⁻ (as loosely held pieces) + F (L = C2H4, ethylene)", "note": "SnF3(C2H4)⁻ has 2 stretched or broken Sn–C bonds (4.51, 4.55 Å). Without the long bonds, its pieces are SnF3 (Hirshfeld charge -0.89) and C2H4 (Hirshfeld charge -0.11). So this value isn't comparable with an intact ion's.", "ωB97M-V": 0.53, "PBE0-D3(BJ)": 0.5, "r²SCAN-D4": 0.7, "B2GP-PLYP-D3(BJ)": 0.45, "CCSD(T)": 0.58}, {"member": "e⁻ + SnF4(CO) → SnF3(CO)⁻ (as loosely held pieces) + F (L = CO, carbonyl)", "note": "SnF3(CO)⁻ has 1 stretched or broken Sn–C bond (3.98 Å). Without the long bond, its pieces are SnF3 (Hirshfeld charge -0.93) and CO (Hirshfeld charge -0.07). So this value isn't comparable with an intact ion's.", "ωB97M-V": 0.48, "PBE0-D3(BJ)": 0.48, "r²SCAN-D4": 0.63, "B2GP-PLYP-D3(BJ)": 0.44, "CCSD(T)": 0.59}, {"member": "e⁻ + SnF4(PH3) → SnF3(PH3)⁻ (as loosely held pieces) + F (L = PH3, phosphine)", "note": "SnF3(PH3)⁻ has 1 stretched or broken Sn–P bond (4.17 Å). Without the long bond, its pieces are SnF3 (Hirshfeld charge -0.91) and PH3 (Hirshfeld charge -0.09). So this value isn't comparable with an intact ion's.", "ωB97M-V": 0.69, "PBE0-D3(BJ)": 0.74, "r²SCAN-D4": 0.88, "B2GP-PLYP-D3(BJ)": 0.72, "CCSD(T)": 0.78}, {"member": "e⁻ + SnF4(PMe3) → SnF3(PMe3)⁻ (as loosely held pieces) + F (L = PMe3, trimethylphosphine)", "note": "SnF3(PMe3)⁻ has 1 stretched or broken Sn–P bond (5.08 Å). Without the long bond, its pieces are SnF3 (Hirshfeld charge -0.86) and C3H9P (Hirshfeld charge -0.14). So this value isn't comparable with an intact ion's.", "ωB97M-V": 1.34, "PBE0-D3(BJ)": 1.43, "r²SCAN-D4": 1.57, "B2GP-PLYP-D3(BJ)": 1.4}, {"member": "e⁻ + SnF4(AsH3) → SnF3(AsH3)⁻ (as loosely held pieces) + F (L = AsH3, arsine)", "note": "SnF3(AsH3)⁻ has 1 stretched or broken Sn–As bond (4.19 Å). Without the long bond, its pieces are SnF3 (Hirshfeld charge -0.90) and AsH3 (Hirshfeld charge -0.10). So this value isn't comparable with an intact ion's.", "ωB97M-V": 0.56, "PBE0-D3(BJ)": 0.6, "r²SCAN-D4": 0.73, "B2GP-PLYP-D3(BJ)": 0.59, "CCSD(T)": 0.64}, {"member": "e⁻ + SnF4(NH3) → SnF3(NH3)⁻ (as loosely held pieces) + F (L = NH3, ammine)", "note": "SnF3(NH3)⁻ has 1 stretched or broken Sn–N bond (3.74 Å). Without the long bond, its pieces are SnF3 (Hirshfeld charge -0.90) and NH3 (Hirshfeld charge -0.10). So this value isn't comparable with an intact ion's.", "ωB97M-V": 1.2, "PBE0-D3(BJ)": 1.19, "r²SCAN-D4": 1.35, "B2GP-PLYP-D3(BJ)": 1.16, "CCSD(T)": 1.32}, {"member": "e⁻ + SnF4(NHMe2) → SnF3(NHMe2)⁻ (as loosely held pieces) + F (L = NHMe2, dimethylamine)", "note": "SnF3(NHMe2)⁻ has 1 stretched or broken Sn–N bond (4.17 Å). Without the long bond, its pieces are SnF3 (Hirshfeld charge -0.86) and C2H7N (Hirshfeld charge -0.14). So this value isn't comparable with an intact ion's.", "ωB97M-V": 1.41, "PBE0-D3(BJ)": 1.36, "r²SCAN-D4": 1.55, "B2GP-PLYP-D3(BJ)": 1.4}, {"member": "e⁻ + SnF4(NMe3) → SnF3(NMe3)⁻ (as loosely held pieces) + F (L = NMe3, trimethylamine)", "note": "SnF3(NMe3)⁻ has 1 stretched or broken Sn–N bond (4.93 Å). Without the long bond, its pieces are SnF3 (Hirshfeld charge -0.89) and C3H9N (Hirshfeld charge -0.11). So this value isn't comparable with an intact ion's.", "ωB97M-V": 1.57, "PBE0-D3(BJ)": 1.5, "r²SCAN-D4": 1.71, "B2GP-PLYP-D3(BJ)": 1.58}, {"member": "e⁻ + SnF4(py) → SnF3(py)⁻ (as loosely held pieces) + F (L = py, pyridine)", "note": "SnF3(py)⁻ has 1 stretched or broken Sn–N bond (6.88 Å). Without the long bond, its pieces are SnF3 (Hirshfeld charge -0.86) and C5H5N (Hirshfeld charge -0.14). So this value isn't comparable with an intact ion's.", "ωB97M-V": 1.19, "PBE0-D3(BJ)": 1.14, "r²SCAN-D4": 1.36, "B2GP-PLYP-D3(BJ)": 1.17}, {"member": "e⁻ + SnF4(NCMe) → SnF3(NCMe)⁻ (as loosely held pieces) + F (L = NCMe, acetonitrile)", "note": "SnF3(NCMe)⁻ has 1 stretched or broken Sn–N bond (6.38 Å). Without the long bond, its pieces are SnF3 (Hirshfeld charge -0.87) and C2H3N (Hirshfeld charge -0.13). So this value isn't comparable with an intact ion's.", "ωB97M-V": 0.47, "PBE0-D3(BJ)": 0.43, "r²SCAN-D4": 0.61, "B2GP-PLYP-D3(BJ)": 0.43}, {"member": "e⁻ + SnF4(OH2) → SnF3(OH2)⁻ (as loosely held pieces) + F (L = OH2, aqua)", "note": "SnF3(OH2)⁻ has 1 stretched or broken Sn–O bond (3.83 Å). Without the long bond, its pieces are SnF3 (Hirshfeld charge -0.85) and OH2 (Hirshfeld charge -0.15). So this value isn't comparable with an intact ion's.", "ωB97M-V": 0.52, "PBE0-D3(BJ)": 0.45, "r²SCAN-D4": 0.65, "B2GP-PLYP-D3(BJ)": 0.43, "CCSD(T)": 0.61}, {"member": "e⁻ + SnF4(OMe2) → SnF3(OMe2)⁻ (as loosely held pieces) + F (L = OMe2, dimethyl ether)", "note": "SnF3(OMe2)⁻ has 1 stretched or broken Sn–O bond (4.89 Å). Without the long bond, its pieces are SnF3 (Hirshfeld charge -0.89) and C2H6O (Hirshfeld charge -0.11). So this value isn't comparable with an intact ion's.", "ωB97M-V": 0.96, "PBE0-D3(BJ)": 0.87, "r²SCAN-D4": 1.09, "B2GP-PLYP-D3(BJ)": 0.93}, {"member": "e⁻ + SnF4(thf) → SnF3(thf)⁻ (as loosely held pieces) + F (L = thf, tetrahydrofuran)", "note": "SnF3(thf)⁻ has 1 stretched or broken Sn–O bond (5.47 Å). Without the long bond, its pieces are SnF3 (Hirshfeld charge -0.85) and C4H8O (Hirshfeld charge -0.15). So this value isn't comparable with an intact ion's.", "ωB97M-V": 1.02, "PBE0-D3(BJ)": 0.93, "r²SCAN-D4": 1.16, "B2GP-PLYP-D3(BJ)": 0.99}, {"member": "e⁻ + SnF4(SMe2) → SnF3(SMe2)⁻ (as loosely held pieces) + F (L = SMe2, dimethyl sulfide)", "note": "SnF3(SMe2)⁻ has 1 stretched or broken Sn–S bond (5.14 Å). Without the long bond, its pieces are SnF3 (Hirshfeld charge -0.87) and C2H6S (Hirshfeld charge -0.13). So this value isn't comparable with an intact ion's.", "ωB97M-V": 0.94, "PBE0-D3(BJ)": 0.96, "r²SCAN-D4": 1.15, "B2GP-PLYP-D3(BJ)": 0.93}], "agreement": {"margin": 0.05, "all methods": {"on_each_member's_sign": {"agree": 14, "disagree": 0}, "on_each_pair's_order": {"agree": 78, "disagree": 1, "too_close_to_tell": 12}}, "PBE0-D3(BJ) against ωB97M-V": {"on_each_member's_sign": {"agree": 14, "disagree": 0}, "on_each_pair's_order": {"agree": 80, "disagree": 1, "too_close_to_tell": 10}, "mean_difference": -0.0214, "mean_absolute_difference_as_percent_of_the_mean_size": 5.4, "mean_absolute_difference_in_changes_between_members_as_percent_of_their_mean_size": 14.4}, "r²SCAN-D4 against ωB97M-V": {"on_each_member's_sign": {"agree": 14, "disagree": 0}, "on_each_pair's_order": {"agree": 80, "disagree": 0, "too_close_to_tell": 11}, "mean_difference": 0.161, "mean_absolute_difference_as_percent_of_the_mean_size": 17.5, "mean_absolute_difference_in_changes_between_members_as_percent_of_their_mean_size": 7.6}, "B2GP-PLYP-D3(BJ) against ωB97M-V": {"on_each_member's_sign": {"agree": 14, "disagree": 0}, "on_each_pair's_order": {"agree": 80, "disagree": 0, "too_close_to_tell": 11}, "mean_difference": -0.0186, "mean_absolute_difference_as_percent_of_the_mean_size": 4.0, "mean_absolute_difference_in_changes_between_members_as_percent_of_their_mean_size": 10.7}, "CCSD(T) against ωB97M-V": {"on_each_member's_sign": {"agree": 6, "disagree": 0}, "on_each_pair's_order": {"agree": 9, "disagree": 0, "too_close_to_tell": 6}, "mean_difference": 0.09, "mean_absolute_difference_as_percent_of_the_mean_size": 13.6, "mean_absolute_difference_in_changes_between_members_as_percent_of_their_mean_size": 10.6}}}]}